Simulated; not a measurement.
{"property": "binding of a point defect to a dislocation", "host": "GaAs", "host_structure": "zinc-blende", "dislocation": "perfect 60° dislocation", "burgers_vector": "1/2⟨110⟩, 4.01 Å long", "line": "⟨110⟩", "glide_plane": "{111}", "core": "As core", "form": "glide set, with a 5/7 ring and a single period (rings as seen along the line)", "defect": "Te in place of As", "series": ["Substitutes for As, and its vacancy, at the perfect 60° dislocation (As core) in GaAs, by defect", "Te in place of As at the dislocations of GaAs, by dislocation"], "definition": "The defect's energy in the perfect crystal less that at its best place found at the core, each over the same cell without it, so that a positive value means attraction. The defect is defined by the atoms added and removed, and may take any shape. The main value has the Fermi level at the middle of each method's own gap, and on each side the charge that HSE06 makes stable there, among those found. The cores' own bands keep their filling.", "cell": "A periodic cell of 576 atoms, 16.0 Å long along the line, has two straight dislocations of opposite sign. Each lies 20 Å from the nearest other, and the cell was strained to cancel its mean stress, except along the line. They were begun undissociated, and the cell is too small for widely split partials. The two cores are chemically unlike, and can carry opposite charges, which shifts each one's electrostatic potential. One dislocation takes the defect.", "method": "Plane-wave PAW DFT in our DFT code, at 0 K, with no vibrations or spin–orbit coupling. Every run has a cutoff of 330 eV (the middle of its fade, and below the program's default for many elements), with our DFT code's larger frozen core for As, and Gaussian smearing of 0.01 eV. r²SCAN relaxed the structures, at its own lattice. The values in HSE06 and a dielectric-dependent r²SCAN hybrid (8.6% exact exchange, which is 1/ε∞ in r²SCAN) are single points on those. Each supercell's energy follows our DFT code's search for lower electronic states, magnetic ones included. The reference is a perfect supercell of 576 atoms with the same length along the line. Forces are under 0.02 eV/Å, at the k-point (¼, ¼, ¼). Charged cells have Kumagai and Oba's correction, with r²SCAN's static permittivity (a mean of 13.7), and the two cells are aligned by the potential at the atoms farthest from the cores. A charge counts only where our own test finds its carriers bound to the defect, and not spread through the cell or along a core. A carrier that only a hybrid's own relaxation would trap is missed.", "search": "At the core the learned potential PET-MAD made 57 relaxations, from unlike sites and from random leaps. At each charge of the main search another learned potential relaxed 37 starts. DFT relaxed 12 structures: the lowest of those and some sites picked for their strain or bonding, and at other charges its own lowest and some with a bond opened. The perfect crystal was searched likewise, with 3 in DFT.", "known_errors": "This kind of calculation missed its small check against measurements. In Si, r²SCAN binds neutral O 44% and neutral B 90% more strongly than measured, and neutral Au 53% more weakly, though measurements average over sites. A weaker check of sites, mostly against images of nitride alloys, passed with 9 of 10: in eight cases in GaN, AlN and diamond (four from one experiment) r²SCAN puts the solute on the observed side of the core, as its size alone would, and in GaN it picks the dislocation that gathers more Al, but not the one that gathers more Mg. Binding energies in other hosts, and the charge levels, are unchecked. In 15 repeats, a cell with 1.8 times the atoms changed r²SCAN's binding by 0.025 eV (3%) on average, and by up to 0.08 eV (20%) for a charged dopant in GaAs. In 5, a longer line changed it by 0.016 eV (1%) on average. In 29 random cases, two searches from different seeds, one twice as wide and neither with exchanges of atoms, gave main values within 0.05 eV in 25. For a vacancy and an interstitial in SiC they differed by 0.6 and 0.7 eV (19 and 66%). In 6 cases the energy at some charge differed by over 0.1 eV, so the other charges and the levels are less sure. On 67 bindings in 14 semiconductors, r²SCAN in VASP differed by 0.024 eV (2%) on average, and at most by 0.18 eV (43%), for Cu in InP. That leaves out five in which VASP ended in another spin state, and those in which it gave no value. In 58 tests of r²SCAN, PBEsol and RPBE on small cells, these settings gave forces within 0.5% of those at 600 eV with the default cores.", "doubts": ["A charged defect's binding here includes the electrostatic potential of a charged line, which depends on the distance to the other core, and in a real crystal on its screening."], "charge": {"at_the_core": 1, "in_the_perfect_crystal": 1}, "binding_energy_eV": {"r²SCAN": 0.37, "HSE06": 0.37, "dielectric-dependent r²SCAN hybrid": 0.37}, "agreement": "All find attraction. They span 0.00 eV, or 0% of their mean size.", "by_charge": {"+1": {"r²SCAN at the core": "2 Ga + 1 As at 2.61–2.64 Å, 0.0 μB", "r²SCAN in the perfect crystal": "4 Ga at 2.68–2.69 Å, 0.0 μB", "binding_eV": {"r²SCAN": 0.37, "HSE06": 0.37}}, "0": {"r²SCAN at the core": "leaves electrons in a band", "r²SCAN in the perfect crystal": "leaves electrons in a band"}, "−1": {"r²SCAN at the core": "leaves electrons in a band", "r²SCAN in the perfect crystal": "leaves electrons in a band"}}, "charge_levels": {"about": "Transitions between the charges that count, in eV above the perfect crystal's valence edge, so with no shallow, hydrogen-like ones. HSE06 has only the charges that r²SCAN makes stable in or near its gap, at the core or in the crystal. The core's are given only within the window in which the clean core stays neutral, as judged by the clean array's bands and by opening or forming a bond to trap two carriers, with like trials of one. Here it's narrowed by a deeper trap, which separate runs found by relaxing a guest's charged form without the guest.", "r²SCAN": {"crystal's_gap": 0.96, "in_the_perfect_crystal": "none found", "window": [0.16, 0.72], "at_the_core": "none found", "binding_eV_with_the_Fermi_level_at_the_window's_ends": [0.37, 0.37]}, "HSE06": {"crystal's_gap": 1.36, "in_the_perfect_crystal": "none found", "window": [0.39, 1.08], "at_the_core": "none found", "binding_eV_with_the_Fermi_level_at_the_window's_ends": [0.37, 0.37]}}, "by_place": {"about": "r²SCAN's binding at each unlike place that it relaxed, with the charge +1 there and in the perfect crystal.", "columns": ["x from the core's middle (Å)", "y", "the clean site's volume (% over the crystal's)", "nearest atoms", "binding (eV)"], "rows": [[0.6, -0.3, 8.7, "2 Ga + 1 As at 2.61–2.64 Å", 0.37], [-1.7, 3.0, 9.4, "4 Ga at 2.70–2.94 Å", 0.35], [3.8, -0.3, -1.5, "3 Ga at 2.61–2.67 Å", 0.33], [2.1, 3.0, 7.4, "4 Ga at 2.70–2.81 Å", 0.32], [-1.5, -0.4, -3.2, "3 Ga + 1 As at 2.64–2.70 Å", 0.01], [-1.1, -3.7, -7.4, "4 Ga at 2.60–2.70 Å", -0.03], [10.1, 9.8, 0.2, "4 Ga at 2.68–2.70 Å", -0.03, "between the dislocations"]]}, "structures_in_r²SCAN": {"about": "Of the main states. Atoms are given in Å from the guest, with z along the line, and at the core y normal to {111}. The crystal's nearest neighbours are 2.45 Å apart. A Löwdin charge depends on its basis, and suits only a comparison of the two places.", "clean_core": {"period_ang": 4.01, "in_8.02_ang_of_line": {"rings_of_3_4_5_or_7_atoms": {"5": 2, "7": 6}, "atoms_without_their_four_usual_neighbours": {"As bonded to 1 As and 2 Ga": 2, "As bonded to 1 As and 3 Ga": 2}}, "shortest_and_longest_bonds_ang": {"Ga–As": [2.38, 2.63], "As–As": [2.46, 2.46]}, "least_and_greatest_bond_angle_deg": [83, 137]}, "at_the_core": {"ang_from_the_core's_middle": 0.7, "side": "level with its middle", "clean_site's_Voronoi_volume_percent_over_the_crystal's": 8.7, "clean_site's_neighbours": {"As": 1, "Ga": 2}, "electron's_potential_energy_at_the_clean_site_over_the_far_atoms'_eV": 0.31, "nearest_atoms": "2 Ga + 1 As at 2.61–2.64 Å", "ang_off_its_site": 0.07, "host_atoms_that_moved_over_0.3_bonds": 0, "Lowdin_charge_e": 0.3, "moment_added_to_the_cell_muB": 0.0, "charge_correction_eV": 0.05, "atoms": ["Te 0.00 0.00 0.00", "Ga 2.23 1.01 -0.88", "As -2.32 -0.09 -1.24", "Ga 0.51 -2.59 0.10", "Ga -3.11 1.01 0.80", "As -2.15 -0.08 2.80", "As 3.31 0.12 1.27", "As -1.73 -3.36 0.43", "Ga 1.99 0.90 3.15", "As 1.54 3.40 -1.01", "As -0.04 0.01 -3.94", "Ga -2.73 -2.50 -1.56", "As -0.04 0.01 4.07", "As 1.61 -3.23 -1.96", "As 1.61 -3.22 2.12", "As -2.35 3.39 0.82", "Ga 0.20 4.11 0.97", "As 3.31 0.09 -2.81"]}, "in_the_perfect_crystal": {"nearest_atoms": "4 Ga at 2.68–2.69 Å", "ang_off_its_site": 0.0, "host_atoms_that_moved_over_0.3_bonds": 0, "Lowdin_charge_e": 0.3, "moment_added_to_the_cell_muB": 0.0, "charge_correction_eV": 0.06, "atoms": ["Te 0.00 0.00 0.00", "Ga -1.27 0.90 2.19", "Ga -1.27 0.90 -2.19", "Ga 2.53 0.90 0.00", "Ga 0.00 -2.69 0.00", "As 0.01 -0.01 4.05", "As 0.01 -0.01 -4.05", "As 1.18 -3.30 2.03", "As -2.35 -3.30 0.00", "As 1.18 -3.30 -2.04", "As 3.51 -0.01 -2.04", "As 3.51 -0.01 2.04", "As -3.52 -0.01 -2.02", "As -3.52 -0.01 2.02", "As -1.17 3.32 2.02", "As 2.33 3.32 0.00", "As -1.17 3.32 -2.02"]}}, "run_times": ["r²SCAN relaxation of the host alone in the dipole's cell, with a search for lower electronic states, in our DFT code (576 atoms): 45 s on one H200.", "a search of a defect's sites and shapes, with the learned potential PET-MAD, 2 runs (576 atoms): 173 to 187 s each on 16 vCPUs (AMD EPYC).", "r²SCAN relaxation of the defect in the dipole's cell, with a search for lower electronic states, in our DFT code, 12 runs (576 atoms): 51 to 105 s each on one H100.", "relaxations with a learned potential, and not DFT, 6 runs (576 atoms): 4 to 6 s each on one shared H100.", "HSE06 single point of the defect in the dipole's cell, with a search for lower electronic states, in our DFT code, 2 runs (576 atoms): 113 to 118 s each on one H100.", "HSE06 single point of the host alone in the dipole's cell, with a search for lower electronic states, in our DFT code (576 atoms): 92 s on one H200.", "r²SCAN relaxation of carriers that the clean core traps, in the dipole's cell, with a search for lower electronic states, in our DFT code (576 atoms): 54 s on one H200.", "r²SCAN relaxation of carriers that the clean core traps, in the dipole's cell, with a search for lower electronic states, in our DFT code, 7 runs (576 atoms): 51 to 119 s each on one H100.", "dielectric-dependent r²SCAN hybrid single point of the defect in the dipole's cell, with a search for lower electronic states, in our DFT code (576 atoms): 144 s on one H100.", "dielectric-dependent r²SCAN hybrid single point of the host alone in the dipole's cell, with a search for lower electronic states, in our DFT code (576 atoms): 111 s on one H200.", "r²SCAN relaxation of the host alone in the perfect supercell, with a search for lower electronic states, in our DFT code (576 atoms): 41 s on one H100.", "r²SCAN relaxation of the defect in the perfect supercell, with a search for lower electronic states, in our DFT code, 2 runs (576 atoms): 46 to 58 s each on one H200.", "r²SCAN relaxation of the defect in the perfect supercell, with a search for lower electronic states, in our DFT code (576 atoms): 104 s on one H100.", "HSE06 single point of the defect in the perfect supercell, with a search for lower electronic states, in our DFT code (576 atoms): 104 s on one H200.", "HSE06 single point of the host alone in the perfect supercell, with a search for lower electronic states, in our DFT code (576 atoms): 87 s on one H200.", "dielectric-dependent r²SCAN hybrid single point of the defect in the perfect supercell, with a search for lower electronic states, in our DFT code (576 atoms): 125 s on one H200.", "dielectric-dependent r²SCAN hybrid single point of the host alone in the perfect supercell, with a search for lower electronic states, in our DFT code (576 atoms): 114 s on one H200."]}